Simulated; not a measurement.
{"property": "capture of carriers at a defect's level", "host": "wurtzite GaN", "formula": "GaN", "space_group": "P6_3mc", "defect": "a vacancy of Ga", "symbol": "v_Ga", "level": "(0/-1)", "series": ["Capture at the levels of v_Ga in wurtzite GaN", "Capture at the (0/-1) level of v_Ga in wurtzite GaN, alone and with a neighbouring defect", "Capture at the (0/-1) level of defects on a site of Ga in wurtzite GaN", "Capture at the (0/-1) level of a vacancy on a cation's site, in several hosts"], "method": "Every value is calculated by DFT, and not measured, in our plane-wave PAW DFT code. Each is under its method's name: the screened hybrid HSE06; DD-r²SCAN, which is r²SCAN with a share of 1/ε∞ = 0.184 of unscreened exact exchange; the middle-range hybrid HISS; or plain r²SCAN, whose gap is too narrow. The cell has 156 sites, on r²SCAN's lattice, with one mean-value k-point and smooth cutoffs centred on 480 eV (HSE06 and HISS) and 510 eV (DD-r²SCAN and r²SCAN). Each charge's start came from a search of many sites, shapes and spins in r²SCAN and HSE06, on an earlier build. HSE06 relaxed those starts. To find two states that a downhill path joins, one charge's structure is then given the other charge and relaxed. Each method relaxed both states at those spins, and followed each along the line through the minima, with closed shells kept unpolarised. Lower electronic states were searched for at both minima's structures, and not at the other points. The points take a looser SCF tolerance than the default, which moved a test's energy by under 0.2 meV. Where the carrier leaves its orbital on the defect, the difference of the two curves is extended as a straight line. Levels have Kumagai and Oba's correction (Phys. Rev. B 89, 195205), and count from that method's own band edges. The ions beyond the cell are added, as a second vibration that a point charge displaces, to the relaxation energies, Huang–Rhys factors, light, barriers and cross-sections. Cross-sections follow Alkauskas, Yan and Van de Walle (Phys. Rev. B 90, 075202), on each method's anharmonic curves. All take HSE06's electron–phonon coupling with the bands within 26 meV of the edge, uncorrected for the cell's charge, and a point charge's Sommerfeld factor at HSE06's harmonic mean mass. That analysis is by our own code. There is no spin–orbit coupling, dispersion term, vibrational entropy or narrowing of the gap by vibrations.", "lab_check": {"result": "This kind missed most of the marks that were set before it was compared with measurements. Only its levels passed. The figures are HSE06's, mostly for Si, Ge and GaN, and no gate oxide or silicon nitride was checked.", "levels": "Passed in HSE06 and DD-r²SCAN, and missed in the other two. 55 of 57 were found, and missed by 0.13 eV on average (10% of the gap), and by up to 0.67. DD-r²SCAN's missed by 0.13, HISS's by 0.18 and r²SCAN's by 0.28. Differences within a host missed by 0.14 eV, which is 90% of their mean size, though those over 0.2 eV had the right sign in 93% of pairs. The only three in oxides (Ga₂O₃ and ZnO) were all about 0.4 eV too shallow (34 to 71% of their depth). HSE06's gaps of GaN and AlN are 8% too narrow, and the other hybrids' 5 to 16% too wide. Oxides' gaps may be further off.", "relaxation_energies": "Missed. 20 were too large by 0.17 eV on average (53% of the measured mean), as an offset and not a factor, and the other hybrids' were larger still. In GaN about 0.07 eV of that comes from how the measured ones are defined. Changes within a host were good to 28%, and those over 0.1 eV had the right sign in 96% of pairs. Ten phonon energies were 37% too low, largely as they leave out the ions beyond the cell.", "light": "Missed. All 16 energies were too low, by 0.45 eV on average (17%; DD-r²SCAN's missed by 12% and HISS's by 11%) and by up to 1.3 in ZnO, though changes over 0.2 eV within a host all had the right sign. Ten widths in GaN were within 11% on average, but their order was unreliable.", "cross_sections": "Missed badly. 30 of 44 got a value. The 16 that release under three times their relaxation energy were off by a median factor of 10, and by up to 10⁵. The other 14 were off by a median factor of about 6,000, and by up to 10¹⁰ or more, nearly all too low, as were all 7 at attractive centres.", "barriers": "Missed. The cross-sections' own had a value for only 11, which missed by 0.02 eV on average, or as much as their size. Of the 16 classical barriers on the curves, 8 were under 0.1 eV, and the rest were 0.12 to 2.3 eV. So a high barrier or a small cross-section here doesn't show that the real capture is slow."}, "known_error": "A random sample, of 69 levels of 25 defects, was repeated in HSE06 in a cell about twice as large, at one k-point. In gaps over 2 eV the levels moved by 0.3% of the gap on average, the relaxation energies by 1.5% of their mean and the barriers by 5% of theirs. In narrower gaps those were 1.3%, 7% and 27%, the last mostly in a few cases. Cross-sections typically moved under twofold, but at worst by over 10⁵ (in Ge). By the later, fuller set of those repeats, about one in nine distances between the minima, and one in seven Huang–Rhys factors, moved by 10% or more. Searching 26 crossings in all coordinates changed their barriers by about 20% of their mean, and lowered 5 by over 0.1 eV. In a small cell, VASP's HSE06 repeated 172 sums of the two relaxation energies to 0.3% of their mean in the wider gaps, and to 0.5% in the narrower. In one more it ended in another electronic state, and was 55% higher. A barrier that rests on an extended curve is rough. Searching 61 defects again, with three times the random moves, found a lower state at 7 of their 183 stable charges (4%).", "definitions": "Q is the mass-weighted distance along the straight line from the higher charge's minimum (x = 0) to the lower's (x = 1). A charge's relaxation energy is its energy at the other's structure above its own minimum. Its phonon energy is from the cell's curvature along Q about that minimum, and its Huang–Rhys factor counts the phonons in its relaxation. A barrier on the curves is the least classical energy at which the two states meet, with the carrier at its band's edge. Tunnelling or a crossing off the line can make a real activation energy far lower, and a repulsive centre's field adds to it. Marcus's is (released − λ)²/4λ, for the mean relaxation energy λ, where the two are within twofold. A capture is inverted if it releases more than the final charge's relaxation energy. Light's energies are vertical ones, between the level and that band's edge. They're given where they lie in the gap and both charges keep the carrier on the defect, and don't show that it glows. A width is at half height, for a Gaussian. It takes one vibration along the line for all those in the cell, and so is narrower than they would give wherever soft and stiff ones both take part. A cross-section is for direct capture by many phonons alone, into one final structure, and is the coefficient over √(3kT/m), with the density-of-states mass. It leaves out capture through excited or hydrogen-like states, other vibrations, Auger capture and light, so a real one can be far larger. The carrier is taken to be in its band, though many oxides trap holes by themselves. A host's atom between the sites, with an empty site beside it, has sometimes just swung aside by about 1 Å, with its bonds whole. A small v is a vacancy.", "notes_with_values_in_HSE06_unless_they_name_another_method": ["Some of these results are doubtful; see the notes after them."], "band_gap_eV": {"HSE06": 3.21, "DD-r²SCAN": 3.69, "HISS": 4.06, "r²SCAN": 2.36}, "level_above_valence_band_eV": {"HSE06": 1.42, "DD-r²SCAN": 1.7, "HISS": 1.84, "r²SCAN": 0.99}, "distance_between_the_minima_u½Å": {"HSE06": 1.74, "DD-r²SCAN": 1.7, "HISS": 1.81, "r²SCAN": 1.42}, "longest_move_of_an_atom_Å": {"HSE06": 0.08, "DD-r²SCAN": 0.12, "HISS": 0.12, "r²SCAN": 0.08}, "part_of_each_relaxation_energy_from_ions_beyond_the_cell_eV": 0.14, "states": [{"charge": 0, "net_spin_μB": 3, "structure_in_HSE06": "A 4-fold site of Ga is empty.", "relaxation_energy_eV": {"HSE06": 0.47, "DD-r²SCAN": 0.53, "HISS": 0.68, "r²SCAN": 0.37}, "phonon_energy_meV": {"HSE06": 27, "DD-r²SCAN": 35, "HISS": 37, "r²SCAN": 30}, "Huang_Rhys_factor": {"HSE06": 14.0, "DD-r²SCAN": 12.0, "HISS": 16.0, "r²SCAN": 9.2}}, {"charge": -1, "net_spin_μB": 2, "structure_in_HSE06": "A 4-fold site of Ga is empty.", "relaxation_energy_eV": {"HSE06": 0.56, "DD-r²SCAN": 0.55, "HISS": 0.71, "r²SCAN": 0.36}, "phonon_energy_meV": {"HSE06": 37, "DD-r²SCAN": 37, "HISS": 39, "r²SCAN": 34}, "Huang_Rhys_factor": {"HSE06": 13.0, "DD-r²SCAN": 12.0, "HISS": 16.0, "r²SCAN": 7.9}}], "electron_capture": {"reaction": "v_Ga(0) + e⁻ → v_Ga(-1)", "centre": "neutral", "energy_released_eV": {"HSE06": 1.79, "DD-r²SCAN": 1.99, "HISS": 2.22, "r²SCAN": 1.37}, "barrier_rests_on_an_extended_curve_in": "HSE06, DD-r²SCAN, HISS and r²SCAN", "barrier_on_the_curves_eV": {"DD-r²SCAN": "0.9 to 2.1, by where the extension begins", "r²SCAN": "0.6 to 1.1, by where the extension begins"}, "Marcus's_barrier_eV": {"HSE06": 0.79, "DD-r²SCAN": 0.98, "HISS": 0.83, "r²SCAN": 0.7}, "emitted_light_eV": {"HSE06": 1.23, "DD-r²SCAN": 1.44, "HISS": 1.5, "r²SCAN": 1.01}, "its_width_at_0_K_eV": {"HISS": 0.43}, "absorbed_light_that_frees_the_carrier_eV": {"HSE06": 2.26, "DD-r²SCAN": 2.51, "HISS": 2.9, "r²SCAN": 1.74}, "doubts_on_the_cross_section": "In HSE06 the capture releases over three times its relaxation energy, where one vibration gives far too little, and other routes usually take over.", "direct_multiphonon_cross_section_at_300_K_cm²": {"HSE06": 1.3e-22, "HISS": 1.9e-24}, "its_range_among_the_hybrids_in_decades": 1.8, "in_HSE06": {"coupling_eV_per_u½Å": 0.0021, "coupling_taken_at": "v_Ga(-1)", "Sommerfeld_factor_at_300_K": 1.0, "coefficient_at_300_K_cm³_per_s": 3.4e-15, "cross_section_cm²": {"150 K": 1.7e-23, "450 K": 8.7e-22}, "its_activation_energy_near_300_K_eV": 0.11}}, "hole_capture": {"reaction": "v_Ga(-1) + h⁺ → v_Ga(0)", "centre": "attractive", "energy_released_eV": {"HSE06": 1.42, "DD-r²SCAN": 1.7, "HISS": 1.84, "r²SCAN": 0.99}, "barrier_rests_on_an_extended_curve_in": "HSE06, DD-r²SCAN and HISS", "barrier_on_the_curves_eV": {"DD-r²SCAN": "1.0 to 1.7, by where the extension begins"}, "Marcus's_barrier_eV": {"HSE06": 0.4, "DD-r²SCAN": 0.64, "HISS": 0.47, "r²SCAN": 0.27}, "emitted_light_eV": {"HSE06": 0.95, "DD-r²SCAN": 1.18, "HISS": 1.16, "r²SCAN": 0.62}, "its_width_at_0_K_eV": {"HSE06": 0.36, "DD-r²SCAN": 0.34, "HISS": 0.41, "r²SCAN": 0.33}, "absorbed_light_that_frees_the_carrier_eV": {"HSE06": 1.98, "DD-r²SCAN": 2.25, "HISS": 2.55, "r²SCAN": 1.35}, "doubts_on_the_cross_section": "In HSE06 the capture releases over three times its relaxation energy, where one vibration gives far too little, and other routes usually take over. An attractive centre often captures much faster through its hydrogen-like states.", "direct_multiphonon_cross_section_at_300_K_cm²": {"HSE06": 7.1e-19, "HISS": 2.2e-19, "r²SCAN": 5.3e-17}, "its_range_among_the_hybrids_in_decades": 0.5, "in_HSE06": {"coupling_eV_per_u½Å": 0.03, "coupling_taken_at": "v_Ga(-1)", "Sommerfeld_factor_at_300_K": 12.0, "coefficient_at_300_K_cm³_per_s": 7.1e-12, "cross_section_cm²": {"150 K": 4e-19, "450 K": 1.9e-18}, "its_activation_energy_near_300_K_eV": 0.05}}, "agreement_between_methods": {"the_level_lies": {"in the gap's lower half": "HSE06, DD-r²SCAN, HISS and r²SCAN"}, "the_lower_barrier_on_the_curves_is": {"neither, within 0.05 eV or both too high": "HSE06", "the hole's": "HISS"}, "the_electron's_capture_is": {"inverted": "HSE06, DD-r²SCAN, HISS and r²SCAN"}, "the_hole's_capture_is": {"inverted": "HSE06, DD-r²SCAN, HISS and r²SCAN"}, "range_of_λ_among_the_hybrids_as_percent_of_its_mean": 31}, "atoms_in_HSE06": {"orbital_that_takes_the_carrier": "By Löwdin's projections at x = 0.5 and one k-point, which can make like atoms differ, it has 39% on N2 (mostly p) and 37% on N1 (mostly p), and 4% on the half of the atoms that is furthest from the defect.", "bonds_and_near_distances_that_change_most_Å_from_0_to_-1": ["N4–N3 3.509 → 3.613", "N1–N2 3.475 → 3.402", "Ga4–N2 1.923 → 1.858", "N1–Ga2 1.914 → 1.858", "Ga1–N1 1.914 → 1.858", "Ga5–N2 1.914 → 1.862", "N2–Ga6 1.914 → 1.862", "N1–Ga3 1.913 → 1.869"], "shortest_distances_between_a_vacancy's_neighbours_Å": ["N–N 3.48 → 3.40 (3.18 in the perfect crystal)", "N–N 3.48 → 3.49 (3.18 in the perfect crystal)", "N–N 3.48 → 3.49 (3.18 in the perfect crystal)", "N–N 3.50 → 3.50 (3.18 in the perfect crystal)", "N–N 3.51 → 3.50 (3.18 in the perfect crystal)", "N–N 3.51 → 3.61 (3.18 in the perfect crystal)"], "columns": "atom | place at x = 0, in Å from the defect's middle | move to x = 1, in Å | moments at x = 0 and 1, in μB | Bader charges likewise", "nearest_atoms": ["N1 | 0.00 0.00 2.13 | 0.02 0.01 -0.06 | 0.56 0.06 | -1.36 -1.64", "N2 | -1.75 -1.01 -0.70 | 0.06 0.03 0.00 | 0.60 0.06 | -1.33 -1.64", "N3 | 0.00 2.02 -0.70 | 0.00 0.06 -0.03 | 0.62 0.74 | -1.32 -1.22", "N4 | 1.76 -1.01 -0.70 | 0.05 -0.03 -0.03 | 0.62 0.74 | -1.31 -1.22", "Ga1 | 1.61 -0.93 2.58 | -0.05 0.03 0.00 | 0.02 0.00 | 1.70 1.69", "Ga2 | 0.00 1.86 2.58 | 0.00 -0.06 0.00 | 0.02 0.00 | 1.70 1.69", "Ga3 | -1.61 -0.93 2.58 | 0.07 0.04 -0.03 | 0.02 0.00 | 1.70 1.69", "Ga4 | -1.58 -0.91 -2.61 | -0.02 -0.01 0.06 | 0.02 0.00 | 1.70 1.68", "Ga5 | -1.58 -2.78 0.02 | -0.01 0.07 -0.03 | 0.02 0.00 | 1.70 1.69", "Ga6 | -3.20 0.02 0.02 | 0.06 -0.05 -0.03 | 0.02 0.00 | 1.70 1.69"]}, "curves_in_HSE06": {"columns": "x | Q in u½Å | the cell's energy in eV above its own minimum, of v_Ga(0) | of v_Ga(-1). Brackets mark a point that the curve leaves out, as one charge's electrons are changing their state there or before it, and a dash one that wasn't obtained.", "points": ["-2.75 | -4.79 | 2.597 | –", "-2.08 | -3.62 | 1.411 | –", "-1.46 | -2.54 | 0.648 | –", "-0.70 | -1.22 | 0.134 | (0.499)", "0.00 | 0.00 | 0.000 | (0.416)", "0.25 | 0.44 | 0.017 | 0.251", "0.50 | 0.87 | 0.073 | 0.116", "0.75 | 1.31 | 0.174 | 0.030", "1.00 | 1.74 | 0.327 | 0.000", "1.54 | 2.69 | 0.856 | 0.152", "2.08 | 3.62 | (1.630) | 0.611", "2.61 | 4.55 | (2.614) | 1.407", "3.17 | 5.53 | – | 2.606"]}, "host_crystal": {"primitive_cell_Å": ["3.1839 0.0000 0.0000", "-1.5920 2.7574 0.0000", "0.0000 0.0000 5.1846"], "supercell_matrix": [[3, -1, 1], [-2, -3, 2], [1, -2, -2]], "nearest_image_Å": 12.6, "means_over_directions_in_r²SCAN": {"optical_permittivity": 5.43, "static_permittivity": 9.95, "mean_longitudinal_optical_phonon_meV": 91}, "masses_of_one_band_and_valley_in_HSE06": {"electron": {"density_of_states": 0.2, "harmonic_mean": 0.2}, "hole": {"density_of_states": 1.4, "harmonic_mean": 0.51}}}, "notes_on_the_results": {"notes_with_values_in_HSE06_unless_they_name_another_method": ["In the search for starts v_Ga(0) had another spin within 0.1 eV, so its spin is undecided.", "In HSE06, DD-r²SCAN and r²SCAN the carrier changes its orbital on the defect between the minima. The curves keep to one orbital, so barriers beyond that change are less sure.", "In DD-r²SCAN and r²SCAN the range of the electron's barrier includes an extension from a point at which two orbitals seem to mix, which tends to be too high.", "In DD-r²SCAN the carrier moves to other atoms on the way to the valence band, and the curves follow it. Its first orbital might give a lower barrier."]}, "run_times": ["HSE06 relaxation and search for lower electronic states in our DFT code, 3 runs (155 atoms): 23 to 37 s each on one H200.", "HSE06 in our DFT code: both charges' relaxations, the points of both curves, and the searches for lower electronic states (155 atoms): 196 s on one H200.", "HSE06 relaxation of the perfect supercell, and band edges in the primitive cell, in our DFT code (156 atoms): 19 s on one H200.", "HSE06 electron–phonon couplings with the band edges in our DFT code (155 atoms): 132 s on one H200.", "DD-r²SCAN in our DFT code: both charges' relaxations, the points of both curves, and the searches for lower electronic states (155 atoms): 262 s on one H200.", "DD-r²SCAN relaxation of the perfect supercell, and band edges in the primitive cell, in our DFT code (156 atoms): 17 s on one H200.", "HISS in our DFT code: both charges' relaxations, the points of both curves, and the searches for lower electronic states (155 atoms): 276 s on one H200.", "HISS relaxation of the perfect supercell, and band edges in the primitive cell, in our DFT code (156 atoms): 28 s on one H200.", "r²SCAN in our DFT code: both charges' relaxations, the points of both curves, and the searches for lower electronic states (155 atoms): 807 s on 32 vCPUs (AMD EPYC).", "r²SCAN relaxation of the perfect supercell, and band edges in the primitive cell, in our DFT code (156 atoms): 12 s on one H200."]}